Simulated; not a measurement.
{"step": "CH3OH* → CH3* + OH*", "covered_by": "acac*, 3 in the cell, or 1.6 a nm²", "abbreviations": {"acac": "acetylacetonate, C5H7O2"}, "face": "Ir(211)", "about": "Part of a network of reactions for the thermal atomic layer deposition of Ir on itself. The slab was cut from the crystal at rev-vdW-DF2's lattice (a = 3.859 Å), and is 8.5 Å thick, with its lowest 50% of atoms held. It has (111) terraces three atoms wide, between (100) steps. In rev-vdW-DF2's tests of this slab with Cl, CO and an adatom, a finer k-mesh than the energies' moved an energy of adsorption by up to 0.008 eV (0.4%), a wider cell (where the site was the same) by 0.009 eV (0.5%), and more held layers by 0.02 eV (1.2%), where the percentages are of those energies' mean size.", "method": "Plane-wave PAW DFT in our DFT code. rev-vdW-DF2 made the structures and vibrations, from starts that learned potentials proposed, and r²SCAN+rVV10, optB88-vdW and RPBE are single points on those structures. optB88-vdW is close kin to rev-vdW-DF2, so their agreement shows little. RPBE has no dispersion, so it binds large fragments too weakly, to the slab and to each other. A star marks what is adsorbed. Energies are electronic, with no zero-point energy unless they say so. PET-MAD ran with D3 dispersion. The slab is Ir120, with its lowest 60 atoms held, in a cell of 1.82 nm² by 27.5 Å, with a dipole correction. Its k-mesh is 2×2 shifted for structures and 2×2 shifted for energies, which are extrapolated from a Gaussian smearing of 0.2 eV. Each energy had a search for lower electronic states. rev-vdW-DF2's also tested for a magnet, and the other methods have spin only where it found one. In a bond or a structure the slab's atoms are marked (s) and the layer's (l), and z is from the slab's highest atom under the layer alone. Atoms count as bonded within 1.22 times the sum of their covalent radii plus 0.1 Å, and hollows of different stacking aren't told apart. Wavenumbers are with the slab held still, so by the reduced mass the stretch of a bond to one of its atoms is too low, by up to about half where that atom is much the lighter. The layer is held still too, so the stretch of a heavy atom's bond to one of its light atoms can be several times too low. The layer's copies are spectators, and whatever the equation names is added to them. Every structure has that same count, which stay whole on the slab but are arranged anew, and its energy is taken against the layer alone, as its own search arranged it, which needn't be the lowest way. What is added can squeeze the spectators into the rest of a small cell, which can cost more than on a wide face at this coverage. Only a metal atom that is added, bare or in a complex, may bond to spectators, and not if one of its ligands is their like. Any other bond to one counts as another species, and so as another step. Whether such a layer would form, or last at a process's temperature, isn't tested here. Each reactant and product is at its lowest found, in a cell of its own with the whole layer.", "the_layer_alone_in_rev-vdW-DF2": {"copies_by_their_bonds": {"C to 1 Ir (×2); O to 1 Ir (×2)": 2, "C to 1 Ir (×3); O to 1 Ir (×2)": 1}}, "search": "The learned potential PET-MAD began 18 scans and 40 guesses with the bonds half made, tried tops in 112 further arrangements of the spectators, and refined the lowest. DFT tried 3 of its lowest paths, and a lower one may exist. Moves between sites, of the spectators too, are taken to be faster than the step.", "known_errors": ["Against 15 barriers of small molecules on Ru, Rh, Ir and NiAl, derived from measurements (three are those of functionals that match molecular beams, one of them RPBE), the mean absolute error was 0.41 eV (46% of the mean size) in rev-vdW-DF2, 0.50 (55%) in r²SCAN+rVV10, 0.35 (39%) in optB88-vdW and 0.16 (18%) in RPBE. On average rev-vdW-DF2 put the 7 from the gas 0.56 eV (77%) too low, the 5 splittings on the surface 0.29 eV (31%) too low and the 3 recombinations 0.28 eV (22%) too high. In rev-vdW-DF2, 29 differences between them of over 0.2 eV (0.87 on average) were 58% off, and 86% had the right sign. So rev-vdW-DF2 missed our pass mark (0.2 eV and 25%, with differences under 50% off and 85% right in sign). RPBE met it. Trends between faces are barely tested. No measured case had a halogen, a precursor or a large ligand, or was on Mo or a silicide.", "That check is of clean faces. Among spectators only two values were checked, water's binding among O on Ru and CO's barrier to burning among O on Rh (with 0.44 of a layer, against the measured 0.5), and the mean absolute error was 0.18 eV (20% of the mean size) in rev-vdW-DF2, 0.33 (37%) in r²SCAN+rVV10, 0.18 (21%) in optB88-vdW and 0.27 (30%) in RPBE. These are too few for a pass.", "A lower arrangement may exist. A fragment that is no step's reactant has seldom had such a start.", "Of 161 random states and tops on covered faces, a search twice as long from another seed found one lower by over 0.1 eV for 29 (18%), by 1.12 eV at most, and only a higher one for 25. It found one for 1 of the 2 that had none.", "In 14 random cases with no spin in the narrower cells, VASP's r²SCAN+rVV10 gave the saddles' heights over their two ends within 0.008 eV of this program's on average (1.0% of their mean size), and 0.04 eV at worst."], "outcome": "The top is a saddle that was converged on DFT's forces, with a negative curvature along its mode. DFT relaxations from its two sides gave the structures before and after it. Those could stop at 0.05 eV/Å, so either may be a shelf and no true minimum.", "top_above_the_reactants_eV": {"covered": {"rev-vdW-DF2": 1.79, "r²SCAN+rVV10": 1.92, "optB88-vdW": 1.79, "RPBE": 1.61, "range": "0.31 eV, 17% of their mean size (0.13 eV without RPBE)"}, "clean": {"rev-vdW-DF2": 1.47, "r²SCAN+rVV10": 1.6, "optB88-vdW": 1.44, "RPBE": 1.6}}, "top_above_the_free_molecule_eV": {"covered": {"rev-vdW-DF2": 0.7, "r²SCAN+rVV10": 0.62, "optB88-vdW": 0.68, "RPBE": 1.37, "range": "0.75 eV, 89% of their mean size (0.08 eV without RPBE)", "signs": "agree"}, "clean": {"rev-vdW-DF2": 0.55, "r²SCAN+rVV10": 0.49, "optB88-vdW": 0.51, "RPBE": 1.33}}, "top_above_the_products_eV": {"covered": {"rev-vdW-DF2": 2.58, "r²SCAN+rVV10": 2.82, "optB88-vdW": 2.58, "RPBE": 2.5, "range": "0.32 eV, 12% of their mean size (0.24 eV without RPBE)"}, "clean": {"rev-vdW-DF2": 2.66, "r²SCAN+rVV10": 2.98, "optB88-vdW": 2.55, "RPBE": 2.72}}, "reaction_energy_eV": {"covered": {"rev-vdW-DF2": -0.79, "r²SCAN+rVV10": -0.9, "optB88-vdW": -0.79, "RPBE": -0.89, "range": "0.11 eV, 13% of their mean size (0.11 eV without RPBE)", "signs": "agree"}, "clean": {"rev-vdW-DF2": -1.19, "r²SCAN+rVV10": -1.38, "optB88-vdW": -1.12, "RPBE": -1.12}}, "rise_of_the_top_from_the_clean_face_eV": {"rev-vdW-DF2": 0.14, "r²SCAN+rVV10": 0.13, "optB88-vdW": 0.17, "RPBE": 0.04, "range": "0.13 eV, 108% of their mean size (0.04 eV without RPBE)", "signs": "agree"}, "rates": {"about": "By transition-state theory, at kT/h over the highest in free energy of the top and the two sides, with no tunnelling, diffusion or count of equivalent paths. Where two fragments meet, a constant is per site, and is to be multiplied by both coverages. The adsorbate's atoms vibrate harmonically on a rigid slab, with imaginary modes and those under 50 cm⁻¹ raised to that, which understates the entropy of what is loosely bound. They leave out the layer's own vibrations and the entropy of its arrangements.", "°C": [200, 300, 400], "forward": {"rev-vdW-DF2_zero_point_change_to_the_top_eV": -0.14, "rev-vdW-DF2_prefactor_over_the_top_at_300_°C_per_s": "5.9e+12", "log10_rate_constant_per_s": {"rev-vdW-DF2": [-4.9, -1.7, 0.5], "r²SCAN+rVV10": [-6.3, -2.9, -0.5], "optB88-vdW": [-4.9, -1.8, 0.5], "RPBE": [-3.0, -0.2, 1.8], "range": [3.3, 2.7, 2.3], "range_without_RPBE": [1.4, 1.2, 1.0]}}, "backward": {"rev-vdW-DF2_zero_point_change_to_the_top_eV": -0.01, "rev-vdW-DF2_prefactor_over_the_top_at_300_°C_per_s": "1.5e+12", "log10_rate_constant_per_s": {"rev-vdW-DF2": [-15.1, -10.4, -7.0], "r²SCAN+rVV10": [-17.7, -12.5, -8.8], "optB88-vdW": [-15.1, -10.3, -7.0], "RPBE": [-14.3, -9.7, -6.5], "range": [3.4, 2.8, 2.3], "range_without_RPBE": [2.6, 2.2, 1.8]}}, "from_the_gas": {"about": "Of an ideal gas that is trapped at every collision, and then either leaves or takes this step, on 15 sites a nm². It assumes a free way to where the path begins, which may be a ready hole in the layer, so the real chance may be orders of magnitude lower.", "collisions_per_site_and_s_at_10_Pa": [14000.0, 13000.0, 12000.0], "log10_chance_per_collision_if_the_way_in_is_free": {"rev-vdW-DF2": [-10.9, -9.6, -8.6], "r²SCAN+rVV10": [-10.1, -8.9, -8.1], "optB88-vdW": [-10.7, -9.4, -8.5], "RPBE": [-18.1, -15.5, -13.7], "range": [8.0, 6.6, 5.6], "range_without_RPBE": [0.8, 0.7, 0.5]}}}, "in_rev-vdW-DF2": {"apart": {"CH3OH*": "O to 1 Ir", "CH3*": "C to 1 Ir", "OH*": "O to 2 Ir"}, "along_the_path": {"before": {"eV_against_the_top_on_the_structures_mesh": -1.51, "parting_C1–O5_Å": 1.45, "bonded": "O to 1 Ir"}, "top": {"eV_against_the_top_on_the_structures_mesh": 0.0, "parting_C1–O5_Å": 1.85, "bonded": "C to 1 Ir; O to 1 Ir"}, "after": {"eV_against_the_top_on_the_structures_mesh": -1.51, "parting_C1–O5_Å": 2.99, "bonded": "C to 1 Ir; O to 2 Ir"}}, "at_the_top": {"bonds_to_the_slab_Å": {"C1–Ir(s)": [2.3], "O5–Ir(s)": [2.11]}, "own_bonds_Å": {"C1–H2": 1.09, "C1–H3": 1.14, "C1–H4": 1.09, "O5–H6": 0.99}, "bader_charge_e": -0.09, "bader_charges_e": {"C1": 0.02, "H2": 0.06, "H3": 0.08, "H4": 0.07, "O5": -0.89, "H6": 0.57}, "work_function_eV": {"the_layer_alone": 4.23, "with_it": 3.93}, "wavenumbers_cm-1": "591i 86 121 176 207 275 412 745 788 897 1014 1189 1310 1354 2451 3019 3122 3428", "to_the_nearest_spectators_Å": ["H6–O(l) 1.97", "O5–H(l) 2.60", "H6–H(l) 5.33"], "structure_Å": "C1 0.00 0.00 1.87; H2 0.38 -0.86 2.43; H3 0.66 0.17 0.96; H4 -0.12 0.92 2.44; O5 -1.77 -0.50 2.05; H6 -1.67 -1.47 2.20; Ir(s) -1.33 -0.25 0.01; O(l) -0.89 -3.27 2.03; H(l) -4.29 -0.16 2.60; H(l) -4.86 -5.74 2.21"}}, "notes": ["Some of the clean face's values are from a cell of another width."], "run_times": ["a search for a fragment's layers with the learned potential PET-MAD (260 atoms): 10,130 s on 16 vCPUs (AMD EPYC).", "anneals by molecular dynamics, and relaxations with a learned potential, and not DFT (162 atoms): 131 s on one shared H100.", "relaxations with a learned potential, and not DFT (162 atoms): 2 s on one shared H100.", "rev-vdW-DF2 relaxation of a slab in our DFT code, 5 runs (162 atoms): 926 to 2,195 s each on 16 vCPUs (AMD EPYC, Intel Xeon).", "rev-vdW-DF2 single point on a slab in our DFT code, with a search for lower electronic states, 4 runs (162 to 168 atoms): 196 to 1,807 s each on 16 vCPUs (AMD EPYC, Intel Xeon).", "a search for a fragment's poses with the learned potential PET-MAD (126 atoms): 439 s on 16 vCPUs (AMD EPYC).", "a search for a step's saddles with the learned potential PET-MAD, 2 runs (126 to 168 atoms): 4,474 to 5,048 s each on 16 vCPUs (Intel Xeon).", "a search for a fragment's poses among spectators with the learned potential PET-MAD (168 atoms): 1,504 s on 16 vCPUs (Intel Xeon).", "rev-vdW-DF2 search for a saddle and its ends in our DFT code, with the learned potential PET-MAD choosing the steps (168 atoms): 16,541 s on 16 vCPUs (Intel Xeon).", "r²SCAN+rVV10 single point on a slab in our DFT code, with a search for lower electronic states, 2 runs (162 to 168 atoms): 347 to 373 s each on 16 vCPUs (AMD EPYC).", "optB88-vdW single point on a slab in our DFT code, with a search for lower electronic states, 2 runs (162 to 168 atoms): 133 to 160 s each on 16 vCPUs (AMD EPYC).", "RPBE single point on a slab in our DFT code, with a search for lower electronic states, 2 runs (162 to 168 atoms): 88 to 92 s each on 16 vCPUs (AMD EPYC).", "rev-vdW-DF2 force constants of an adsorbate by finite differences in our DFT code (168 atoms): 1,545 s on 16 vCPUs (AMD EPYC)."]}